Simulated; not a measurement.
{"material": "Mo(110) on YPO₄(100) (zircon structure)", "family": "metal films on oxides and halides", "design": {"metal": "Mo(110)", "substrate": "YPO4(100)"}, "interface": "Mo(110) on YPO₄(100) (zircon structure)", "metal_structure": "bcc", "model": "A clean film on a clean face, at 0 K. It is strained to a common cell with at least six of its atoms to a layer, and never to a smaller one or a multiple of that, even where the two lattices match, so it usually meets the face at many different sites. The work of adhesion is the work to part them, or twice the metal's surface energy if that is less. The contact angle follows from it by the Young–Dupré equation.", "method": "r²SCAN+rVV10 with PAW at 450 eV, in the DFT code. The learned potential PET-MAD searched for the face's reconstruction and the film's placing, and DFT relaxed the lowest that it found, with the ceramic's lower half held and the film's outer layers rigid. There is no dipole correction. Each material's crystal and surface energy, and an insulator's band edges, were calculated once beforehand, and aren't among this design's timed runs.", "check_against_measurements": {"summary": "The work of adhesion was compared with published wetting, mostly read at second hand (Harding 1970, Ogino 1973, Li 1992, Gladkikh 2015, and others). Nearly all is of liquid drops, whose works were divided by 0.78, the median ratio of the liquids' measured tensions to the calculated surface energies. On 46 pairs, changes were 0.73 J/m² off, against 0.84 for predicting none, but changes of substrate alone were no better than predicting none, and Fe, Co and Ni on silica came out about 1 J/m² too low. So the least change is supported only for a change of metal. A single contact angle, fitted to all pairs, does better, at 0.60. Pairs that reacted in the laboratory were left out, though some are allowed here, such as Ti on MgO. The angle was not scored, and the height and the barrier are unchecked. Three pairs that were found later, on Y₂O₃ and BaTiO₃, were missed by 0.4 to 0.6 J/m², and leave those figures nearly as they are. Only 16 of the listed crystals were compared, so the rest are unchecked, as are films of Sb, Bi and compounds.", "properties": {"work of adhesion": {"bar": "missed, with an error in a change of 0.73 J/m² where at most 0.45 was allowed, and 73% of signs right where 80% were needed", "least_change_taken_as_resolved": "0.8 J/m²"}}, "failed": {"a work of adhesion's change between two substrates": "an error in a change of 0.68 J/m², against a bar of 0.45 and 0.60 for predicting no change"}}, "work_of_adhesion_J_per_m2": 1.03, "work_to_part_J_per_m2": 1.03, "work_to_part_before_sides_relax_J_per_m2": 1.37, "work_to_part_by_PET_MAD_J_per_m2": 0.63, "given_back_as_sides_relax_J_per_m2": {"film": 0.06, "ceramic": 0.27}, "contact_angle_degrees": 134, "metal_surface_energy_J_per_m2": 3.37, "ceramic_surface_energy_mean_of_both_faces_J_per_m2": 0.93, "first_layer_above_highest_ceramic_atom_angstrom": 2.06, "first_layer_to_nearest_ceramic_atom": {"Mo–O": {"least_angstrom": 2.13, "mean_angstrom": 2.82, "film_atoms": 12, "film_atoms_near_the_least": 6, "near_means_within_angstrom": 0.35}, "Mo–P": {"least_angstrom": 3.34, "mean_angstrom": 3.86, "film_atoms": 12, "film_atoms_near_the_least": 4, "near_means_within_angstrom": 0.35}, "Mo–Y": {"least_angstrom": 3.37, "mean_angstrom": 3.79, "film_atoms": 12, "film_atoms_near_the_least": 7, "near_means_within_angstrom": 0.35}}, "in_the_top_angstrom_of_a_cell_of_the_bare_face": "2 O", "area_angstrom2": 82.8, "film_principal_strains": [0.0312, -0.0427], "angle_as_laid_between_film_shortest_in_plane_bond_and_face_shortest_repeat_degrees": 56.7, "k_mesh": [4, 2, 1], "electron_barrier_with_HSE06_edges_eV": 3.34, "ceramic_HSE06_gap_on_its_mesh_eV": 7.91, "barrier_range_over_the_middle_atoms_eV": 0.25, "barrier_definition": "The bulk's HSE06 conduction edge, lined up on the electrostatic potential at the slab's middle atoms, less the slab's r²SCAN+rVV10 Fermi level. The range is the span of those atoms' line-ups. That span is between single sites of a thin, relaxed slab, and isn't the mean's error. In 173 test designs the innermost atoms alone moved the mean by at most about 0.25 eV.", "bulk_HSE06_and_r2SCAN_edges_seconds_on_16_CPUs": 46, "crystals": ["YPO₄ is indexed in I41/amd, with a = 6.876 Å, c = 6.019 Å, as DFT relaxed it. It started from the Crystallography Open Database's entry 1530427, which PET-MAD relaxed first."], "structure_relaxed_by_PET_MAD": {"cell_angstrom": [[6.019, 0.0, 0.0], [0.0, 13.753, 0.0], [0.0, 0.0, 28.978]], "elements": ["O", "O", "O", "O", "P", "P", "O", "O", "O", "O", "O", "O", "Y", "Y", "Y", "Y", "P", "P", "O", "O", "O", "O", "O", "O", "O", "O", "O", "O", "P", "P", "O", "O", "O", "O", "O", "O", "Y", "Y", "Y", "Y", "P", "P", "O", "O", "O", "O", "O", "O", "O", "O", "O", "O", "P", "P", "O", "O", "O", "O", "O", "O", "Y", "Y", "Y", "Y", "P", "P", "O", "O", "O", "O", "O", "O", "Mo", "Mo", "Mo", "Mo", "Mo", "Mo", "Mo", "Mo", "Mo", "Mo", "Mo", "Mo", "Mo", "Mo", "Mo", "Mo", "Mo", "Mo", "Mo", "Mo", "Mo", "Mo", "Mo", "Mo", "Mo", "Mo", "Mo", "Mo", "Mo", "Mo", "Mo", "Mo", "Mo", "Mo", "Mo", "Mo", "Mo", "Mo", "Mo", "Mo", "Mo", "Mo", "Mo", "Mo", "Mo", "Mo", "Mo", "Mo"], "positions_angstrom": [[3.521, 3.437, 5.5], [3.521, 10.314, 5.5], [4.0, -0.0, 5.5], [4.0, 6.876, 5.5], [4.531, 3.439, 6.621], [4.531, 10.315, 6.621], [1.987, 1.187, 6.608], [1.987, 8.064, 6.608], [5.536, 2.251, 6.607], [5.536, 9.127, 6.607], [5.535, 4.627, 6.606], [5.535, 11.503, 6.606], [1.598, 3.438, 6.745], [1.598, 10.315, 6.745], [5.924, 0.0, 6.743], [5.924, 6.877, 6.743], [2.992, 13.752, 6.622], [2.992, 6.876, 6.622], [1.987, 5.688, 6.609], [1.987, 12.565, 6.609], [3.885, 0.0, 7.91], [3.885, 6.876, 7.91], [3.639, 3.438, 7.911], [3.639, 10.314, 7.911], [0.538, 13.752, 8.936], [0.538, 6.876, 8.936], [0.966, 3.439, 8.935], [0.966, 10.316, 8.935], [1.505, 0.0, 10.14], [1.505, 6.876, 10.14], [5.06, 4.644, 10.14], [5.06, 11.52, 10.14], [2.463, 5.671, 10.14], [2.463, 12.547, 10.14], [2.463, 1.206, 10.14], [2.463, 8.082, 10.14], [4.514, 0.0, 10.14], [4.514, 6.876, 10.14], [3.009, 3.438, 10.14], [3.009, 10.315, 10.14], [0.0, 3.438, 10.14], [0.0, 10.315, 10.14], [5.06, 2.233, 10.14], [5.06, 9.109, 10.14], [0.95, 3.447, 11.368], [0.95, 10.306, 11.368], [0.544, 13.755, 11.357], [0.557, 6.877, 11.367], [3.568, 3.498, 12.445], [3.567, 10.256, 12.444], [3.962, 13.762, 12.387], [3.982, 6.886, 12.35], [4.555, 3.436, 13.612], [4.551, 10.329, 13.612], [1.996, 1.211, 13.512], [2.056, 8.086, 13.555], [5.495, 2.231, 13.542], [5.509, 9.126, 13.696], [5.512, 4.64, 13.686], [5.491, 11.533, 13.529], [1.528, 3.446, 13.615], [1.525, 10.319, 13.613], [5.98, 13.757, 13.594], [6.018, 6.882, 13.623], [2.94, 13.753, 13.525], [3.004, 6.881, 13.524], [2.057, 5.675, 13.546], [1.99, 12.548, 13.495], [3.829, -0.01, 14.787], [3.99, 6.88, 14.701], [3.631, 3.356, 14.866], [3.627, 10.424, 14.864], [5.928, 9.174, 16.832], [7.331, 11.533, 16.895], [5.934, 4.646, 16.833], [7.363, 6.913, 16.886], [8.91, 9.232, 16.804], [4.344, 11.489, 16.796], [5.919, 0.039, 16.965], [7.338, 2.29, 16.9], [8.913, 4.598, 16.809], [4.343, 6.916, 16.77], [8.911, 0.04, 16.778], [4.351, 2.345, 16.8], [4.369, 9.2, 18.974], [5.873, 11.476, 18.991], [4.371, 4.631, 18.975], [5.89, 6.914, 18.994], [7.376, 9.206, 18.973], [8.891, 11.51, 18.978], [4.343, 0.039, 19.001], [5.876, 2.352, 18.997], [7.38, 4.623, 18.973], [8.902, 6.916, 18.988], [7.359, 0.037, 19.04], [8.892, 2.32, 18.981], [5.872, 9.207, 21.255], [7.376, 11.499, 21.255], [5.872, 4.623, 21.255], [7.376, 6.915, 21.255], [8.881, 9.207, 21.255], [4.367, 11.499, 21.255], [5.872, 0.038, 21.255], [7.376, 2.33, 21.255], [8.881, 4.623, 21.255], [4.367, 6.915, 21.255], [8.881, 0.038, 21.255], [4.367, 2.33, 21.255], [4.367, 9.207, 23.478], [5.872, 11.499, 23.478], [4.367, 4.623, 23.478], [5.872, 6.915, 23.478], [7.376, 9.207, 23.478], [8.881, 11.499, 23.478], [4.367, 0.038, 23.478], [5.872, 2.331, 23.478], [7.376, 4.623, 23.478], [8.881, 6.915, 23.478], [7.376, 0.038, 23.478], [8.881, 2.331, 23.478]]}, "structure_relaxed_by_DFT": {"cell_angstrom": [[6.019, 0.0, 0.0], [0.0, 13.753, 0.0], [0.0, 0.0, 28.978]], "elements": ["O", "O", "O", "O", "P", "P", "O", "O", "O", "O", "O", "O", "Y", "Y", "Y", "Y", "P", "P", "O", "O", "O", "O", "O", "O", "O", "O", "O", "O", "P", "P", "O", "O", "O", "O", "O", "O", "Y", "Y", "Y", "Y", "P", "P", "O", "O", "O", "O", "O", "O", "O", "O", "O", "O", "P", "P", "O", "O", "O", "O", "O", "O", "Y", "Y", "Y", "Y", "P", "P", "O", "O", "O", "O", "O", "O", "Mo", "Mo", "Mo", "Mo", "Mo", "Mo", "Mo", "Mo", "Mo", "Mo", "Mo", "Mo", "Mo", "Mo", "Mo", "Mo", "Mo", "Mo", "Mo", "Mo", "Mo", "Mo", "Mo", "Mo", "Mo", "Mo", "Mo", "Mo", "Mo", "Mo", "Mo", "Mo", "Mo", "Mo", "Mo", "Mo", "Mo", "Mo", "Mo", "Mo", "Mo", "Mo", "Mo", "Mo", "Mo", "Mo", "Mo", "Mo"], "positions_angstrom": [[3.521, 3.437, 5.5], [3.521, 10.314, 5.5], [4.0, -0.0, 5.5], [4.0, 6.876, 5.5], [4.531, 3.439, 6.621], [4.531, 10.315, 6.621], [1.987, 1.187, 6.608], [1.987, 8.064, 6.608], [5.536, 2.251, 6.607], [5.536, 9.127, 6.607], [5.535, 4.627, 6.606], [5.535, 11.503, 6.606], [1.598, 3.438, 6.745], [1.598, 10.315, 6.745], [5.924, 0.0, 6.743], [5.924, 6.877, 6.743], [2.992, 13.752, 6.622], [2.992, 6.876, 6.622], [1.987, 5.688, 6.609], [1.987, 12.565, 6.609], [3.885, 0.0, 7.91], [3.885, 6.876, 7.91], [3.639, 3.438, 7.911], [3.639, 10.314, 7.911], [0.538, 13.752, 8.936], [0.538, 6.876, 8.936], [0.966, 3.439, 8.935], [0.966, 10.316, 8.935], [1.505, 0.0, 10.14], [1.505, 6.876, 10.14], [5.06, 4.644, 10.14], [5.06, 11.52, 10.14], [2.463, 5.671, 10.14], [2.463, 12.547, 10.14], [2.463, 1.206, 10.14], [2.463, 8.082, 10.14], [4.514, 0.0, 10.14], [4.514, 6.876, 10.14], [3.009, 3.438, 10.14], [3.009, 10.315, 10.14], [0.0, 3.438, 10.14], [0.0, 10.315, 10.14], [5.06, 2.233, 10.14], [5.06, 9.109, 10.14], [0.96, 3.45, 11.349], [0.96, 10.302, 11.35], [0.532, 13.753, 11.338], [0.549, 6.878, 11.351], [3.551, 3.505, 12.401], [3.553, 10.253, 12.404], [3.956, 13.756, 12.352], [3.987, 6.885, 12.331], [4.551, 3.445, 13.563], [4.55, 10.322, 13.569], [1.967, 1.215, 13.436], [2.058, 8.086, 13.54], [5.485, 2.236, 13.485], [5.517, 9.125, 13.641], [5.517, 4.643, 13.62], [5.485, 11.53, 13.484], [1.533, 3.436, 13.622], [1.532, 10.328, 13.623], [5.945, 13.759, 13.622], [6.018, 6.882, 13.607], [2.91, 13.757, 13.475], [3.01, 6.883, 13.512], [2.06, 5.677, 13.537], [1.965, 12.548, 13.438], [3.775, 0.003, 14.748], [4.0, 6.882, 14.688], [3.634, 3.377, 14.816], [3.627, 10.401, 14.818], [5.923, 9.187, 16.907], [7.361, 11.53, 16.946], [5.925, 4.632, 16.909], [7.39, 6.912, 16.939], [8.912, 9.237, 16.836], [4.374, 11.482, 16.827], [5.918, 0.037, 16.994], [7.362, 2.291, 16.949], [8.915, 4.584, 16.843], [4.355, 6.91, 16.789], [8.94, 0.036, 16.812], [4.376, 2.342, 16.829], [4.387, 9.194, 19.01], [5.892, 11.492, 19.042], [4.388, 4.628, 19.012], [5.905, 6.911, 19.038], [7.393, 9.203, 19.021], [8.904, 11.504, 19.023], [4.373, 0.035, 19.05], [5.894, 2.33, 19.047], [7.395, 4.619, 19.021], [8.911, 6.912, 19.031], [7.385, 0.035, 19.078], [8.906, 2.317, 19.026], [5.891, 9.203, 21.27], [7.395, 11.495, 21.27], [5.891, 4.619, 21.27], [7.395, 6.911, 21.27], [8.9, 9.203, 21.27], [4.386, 11.495, 21.27], [5.891, 0.034, 21.27], [7.395, 2.326, 21.27], [8.9, 4.619, 21.27], [4.386, 6.911, 21.27], [8.9, 0.034, 21.27], [4.386, 2.326, 21.27], [4.386, 9.203, 23.493], [5.891, 11.495, 23.493], [4.386, 4.619, 23.493], [5.891, 6.911, 23.493], [7.395, 9.203, 23.493], [8.9, 11.495, 23.493], [4.386, 0.034, 23.493], [5.891, 2.326, 23.493], [7.395, 4.619, 23.493], [8.9, 6.911, 23.493], [7.395, 0.034, 23.493], [8.9, 2.326, 23.493]]}, "run_times": ["search of a film's placings with PET-MAD (120 atoms): 128 s on 16 vCPUs (AMD EPYC).", "r²SCAN+rVV10 relaxation of a slab, 5 runs (48 to 120 atoms): 34 to 217 s each on 16 vCPUs (AMD EPYC, Intel Xeon).", "r²SCAN+rVV10 levels of a slab (120 atoms): 101 s on 16 vCPUs (Intel Xeon)."]}